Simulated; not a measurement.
{"formula": "Ba2AuP", "space_group": "R3m", "property": "band gap under pressure", "method": {"name": "r²SCAN+rVV10, from cells of slightly less and more volume with the shape and atoms relaxed, at 0 K", "program": "dft", "known_error": "In our tests of r²SCAN on nine mostly stiff crystals without moments, the gap's dE/d ln V was on average 1.0 eV from the measured one and its dE/dP 7 meV per GPa, though a soft crystal's error per GPa can be many times that."}, "notes": ["The slopes leave out spin–orbit coupling, which can change them."], "caution": "Some of these results are doubtful; see the notes after them.", "structure": {"cell": {"a": 4.596, "c": 23.549}, "sites": [["Ba", "3a", 0, 0, 0], ["Ba", "3a", 0, 0, 0.1875], ["Au", "3a", 0, 0, 0.4279], ["P", "3a", 0, 0, 0.5932]], "relaxed_in": "r²SCAN+rVV10", "starting_structure": "a calculated one from the Alexandria database"}, "values": {"gap_slope_with_pressure_meV_per_GPa": -5.5, "gap_slope_with_log_volume_eV": 0.16, "least_direct_gap_slope_with_log_volume_eV": -0.25, "hydrostatic_bulk_modulus_GPa": 29.4}, "ground_state": {"method": "r²SCAN+rVV10", "program": "dft", "energy_above_hull_meV_per_atom": 102, "band_gap_eV": 0.9, "band_gap_with_spin_orbit_eV": 0.84, "magnetic_order": "none"}, "notes_on_the_results": {"notes": ["With 2% less and more volume (steps of 0.02 in ln V), and the shape and atoms relaxed, the pressure changes by +0.61 and −0.56 GPa, which is a bulk modulus of 29.4 GPa. Each 1% of volume changes a by 0.32% and c by 0.35%.", "The r²SCAN+rVV10 gap changes by −1 meV when squeezed and by +6 meV when stretched, so dE/d ln V is 0.16 eV and dE/dP is −5.5 meV per GPa. The two sides differ, so that slope is rough.", "The least direct gap changes by +8 meV when squeezed and by −2 meV when stretched, so its dE/d ln V is −0.25 eV and its dE/dP is 8.6 meV per GPa. The two sides differ, so that slope is rough.", "A slope of under 1 eV in the volume is within the method's error, so even its sign is unsure.", "The remaining notes are on the crystal's structure and ground state.", "Another structure of this formula, one built by analogy with a form of Ba₂AuAs, in space group Fm-3m, lies 69 meV per atom below the crystal.", "At its size, the gap in r²SCAN+rVV10 is typically 20 to 40% too narrow, by our tests, and can be under half the real one."]}, "run_times": {"this_property": ["r²SCAN+rVV10 relaxation in a fixed cell, 5 runs (4 atoms, 256 k-points): from 10 s (1 step) to 24 s (3 steps) on 4 vCPUs (AMD EPYC), summing to 71 s.", "r²SCAN+rVV10 single point with band energies, 3 runs (4 atoms, 196 k-points, bands at 39 k-points): 10 to 16 s each on 4 vCPUs (AMD EPYC), summing to 42 s.", "Together these used 7.5 vCPU-minutes."]}}